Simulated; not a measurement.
{"formula": "Sc6MgFe2", "space_group": "Immm", "property": "relaxed structure and formation energy", "method": {"name": "r²SCAN", "program": "dft", "known_error": "On magnetic metals in our tests, it missed measured formation enthalpies by 0.08 eV per atom and volumes by 2% on average. Its competing phases and elements may have used any of our builds. Put on one zero, their energies agreed within 0.13 meV per atom in nine of ten, but about one magnetic run in fifty ended in another state."}, "notes": ["A learned potential took the relaxation's first steps, and DFT finished it. No distortion of lower symmetry was looked for, except any that an order of spins or orbitals brings, so the crystal may be unstable against one.", "The hull is built from a list of measured and predicted phases of these elements, in the same method. Most of those were relaxed by a learned potential and then loosely by DFT, which in a few left the potential's cell as it was.", "In our tests the cohesive energies of 22 transition metals missed by 0.4 eV per atom on average, and a compound carries its elements' errors in proportion.", "The states at the Fermi level are averaged over about 0.1 eV.", "A label such as Sc1 counts that element's sites, in the structure's order.", "The formation energy is relative to hcp Sc (ferromagnetic in r²SCAN, unlike the real metal; the moments lower that metal by about 40 meV per Sc atom), hcp Mg and ferromagnetic bcc Fe.", "Our list of phases has no other structure of this formula, so none was compared.", "r²SCAN puts the magnetic metals Cr, Fe and Co too low in energy beside many of their compounds, so one that has been made can seem unstable, most of all where that element is among its competing phases. In our tests, the formation energies of CoSb, Co₂P, Zr₂Co, HfCo₂, FeGe, FeSi and Cr₃Si lay about 0.1 to 0.2 eV per atom above measured ones, but those of Pt's alloys with Cr or Fe (CrPt₃, FePt, FePt₃ and Fe₃Pt) lay about as far below.", "r²SCAN can give a metal moments that are too large, or that the real one lacks, and can choose the wrong order."], "caution": "Some of these results are doubtful; see the notes after them.", "structure": {"cell": {"a": 8.911, "b": 8.928, "c": 9.643}, "sites": [["Sc", "8l", 0, 0.2116, 0.2356], ["Sc", "8m", 0.295, 0, 0.31], ["Sc", "8n", 0.2861, 0.1884, 0], ["Mg", "2a", 0, 0, 0], ["Mg", "2c", 0.5, 0.5, 0], ["Fe", "4g", 0, 0.3719, 0], ["Fe", "4j", 0.5, 0, 0.114]], "relaxed_in": "r²SCAN", "before_relaxation": {"source": "a calculated one from the Alexandria database", "space_group": "Immm", "cell": {"a": 8.628, "b": 9.109, "c": 9.442}, "sites": [["Sc", "8l", 0, 0.2133, 0.2393], ["Sc", "8m", 0.3144, 0, 0.3238], ["Sc", "8n", 0.2869, 0.1872, 0], ["Mg", "2a", 0, 0, 0], ["Mg", "2c", 0.5, 0.5, 0], ["Fe", "4g", 0, 0.3261, 0], ["Fe", "4j", 0.5, 0, 0.1154]]}}, "values": {"formation_energy_eV_per_atom": 0.009, "energy_above_hull_meV_per_atom": 73, "cohesive_energy_eV_per_atom": 3.9, "band_gap_eV": 0.0, "states_at_fermi_level_per_eV_per_atom": 1.07, "unenhanced_sommerfeld_coefficient_mJ_per_K2_per_mol_of_atoms": 2.52, "density_g_per_cm3": 3.51, "volume_Å3_per_atom": 21.31, "magnetic_order": "ferromagnetic", "kind_of_order_is_decided_in_this_method": true, "net_moment_μB_per_formula_unit": 1.82, "dimensions_of_bonding": 3, "is_polar": false, "nearest_neighbours_Å": {"Fe–Fe": 2.2, "Sc–Fe": 2.63, "Sc–Mg": 2.95}, "neighbours": {"Sc1": "2 Fe at 2.69 and 2.96 Å, 2 Mg at 2.95 and 3.17 Å and 8 Sc at 3.19 to 3.42 Å", "Sc2": "3 Fe (1 at 2.63 and 2 at 2.83 Å), 10 Sc at 3.19 to 3.66 Å and 1 Mg at 3.20 Å", "Sc3": "3 Fe (2 at 2.77 and 1 at 3.03 Å), 2 Mg at 3.05 and 3.37 Å and 9 Sc at 3.31 to 3.43 Å", "Mg1": "8 Sc (4 at 2.95 and 4 at 3.05 Å) and 2 Fe at 3.32 Å", "Mg2": "12 Sc (4 at 3.17, 4 at 3.20 and 4 at 3.37 Å) [icosahedron]", "Fe1": "1 Fe at 2.29 Å, 8 Sc (2 at 2.69, 4 at 2.83 and 2 at 3.03 Å) and 1 Mg at 3.32 Å", "Fe2": "1 Fe at 2.20 Å and 8 Sc (2 at 2.63, 4 at 2.77 and 2 at 2.96 Å)"}, "lowest_mixture_of_other_formulas": [{"formula": "Sc", "share_of_atoms": 0.407}, {"formula": "ScFe2", "space_group": "Fd-3m", "share_of_atoms": 0.333, "formation_energy_eV_per_atom": -0.164, "structure_is_from": "the Materials Project"}, {"formula": "Sc4Mg3", "space_group": "I4/mmm", "share_of_atoms": 0.259, "formation_energy_eV_per_atom": -0.036, "structure_is_from": "Alexandria"}], "energy_above_that_mixture_meV_per_atom": 73}, "notes_on_the_results": {"notes": ["The crystal's relaxation moved far from the starting structure."]}, "run_times": {"relaxation_and_ground_state": ["The learned potential PET-OMat, first guess at the structure, which DFT may not use (18 atoms): 10 s on 4 vCPUs (AMD EPYC).", "r²SCAN single point, 2 runs (18 atoms): 16 s (3×3×3 k-mesh, spin-polarised) and 19 s (96 k-points, light settings) on 4 vCPUs (AMD EPYC).", "r²SCAN single point, 28 runs (spin-polarised): from 13 s (18 atoms, 96 k-points, light settings) to 2.5 min (72 atoms, 64 k-points) on 16 vCPUs, summing to 18 min.", "r²SCAN relaxation, 3 runs (spin-polarised): from 67 s (36 atoms, 63 k-points, 5 steps) to 2.6 min (72 atoms, 36 k-points, 5 steps) on 16 vCPUs (AMD EPYC), summing to 4.9 min.", "r²SCAN single point, 2 runs (18 atoms, spin-polarised, light settings): 24 s (72 k-points) and 27 s (96 k-points) on 16 vCPUs (AMD EPYC).", "r²SCAN single point with band energies (18 atoms, 256 k-points, bands at 102 k-points, spin-polarised): 78 s on 16 vCPUs (AMD EPYC).", "Together these used 6.7 vCPU-hours."]}}